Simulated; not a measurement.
{"formula": "Fe2CoSn", "space_group": "F-43m", "property": "optical response and colour of a metal", "method": {"name": "r²SCAN", "program": "dft", "known_error": "In our tests on 21 metals, its reflectance near 633 nm missed the measured one by 4 percentage points in the median, but by 19 to 28 in copper, TiN and AuAl₂, and in an earlier test by 38 in VN."}, "notes": ["The spectrum is that of independent particles, without local fields or spin–orbit coupling. The free electrons' damping isn't calculated, but taken as 0.1 eV. The transitions between bands are smeared by 0.1 eV, and their lifetimes, which would smooth peaks and dips, are left out.", "A reflectance is a flat surface's at normal incidence, and the colour is that of its mirror reflection in daylight. They and ε are means over polarisations. The film is free-standing and has that mean ε, and the sunlight is AM1.5G. The sphere is far smaller than the wavelength, and a value for a range is a mean over photon energy. The dip is the lowest clear local minimum from 390 to 750 nm, and its place is only rough.", "These are the figures of the magnetic order that is given, and can change much with that order. The plasma energy and colour can be far off if the moments are false.", "The lowest plasmon is taken as the first energy at which ε₁ rises through zero with an ε₂ under 2, or under 5 if that zero is sharp. The strongest peak of energy loss can lie far higher. Over 8 eV ε₁ often grazes zero, so the plasmon can be many eV wide, and another zero could have counted. Its energy hasn't been tested against measurement.", "The remaining notes are on the crystal's structure and ground state.", "r²SCAN puts the magnetic metals Cr, Fe and Co too low in energy beside many of their compounds, so one that has been made can seem unstable, most of all where that element is among its competing phases. r²SCAN puts grey tin, the reference for Sn, about 0.1 eV per atom too far below white tin, the metal (against the real difference in Mehl et al., arXiv:2010.07168). So a metal's formation energy can be about 0.1 eV too high for each Sn atom, as our fit to measured intermetallics also finds, with a wide scatter. That changes its energy above the hull only where elemental Sn is a competing phase.", "r²SCAN can give a metal moments that are too large, or that the real one lacks, and can choose the wrong order."], "values": {"unscreened_plasma_energy_of_free_electrons_eV": 6.17, "lowest_plasmon_eV": 15.22, "interband_onset_eV": null, "reflectance_percent": {"450 nm": 50, "550 nm": 59, "633 nm": 61, "650 nm": 60}, "permittivity_at_633_nm": {"ε1": -5.5, "ε2": 23}, "dip_in_reflectance": {"wavelength_nm": 700, "reflectance_percent": 57}, "interband_ε2": {"0.5 eV": 16, "0.75 eV": 8.7, "1 eV": 9.3, "1.25 eV": 18, "1.5 eV": 27, "2 eV": 22, "3 eV": 9.6, "5 eV": 7.3}, "plasmonic_quality_−ε1/ε2_at_633_nm": 0.24, "colour_CIELAB": {"L*": 81, "a*": 3, "b*": 8, "C*": 9}, "sunlight_absorbed_by_an_opaque_piece_percent": 39, "daylight_through_a_10_nm_film_percent": 28, "absorption_of_a_small_sphere_in_water_um2_per_um3": {"400 to 700 nm": 20, "700 to 1350 nm": 6.3}, "mean_interband_ε2_from_800_to_2500_nm": 15}, "structure": {"cell": {"a": 5.972}, "sites": [["Fe", "4a", 0, 0, 0], ["Fe", "4c", 0.25, 0.25, 0.25], ["Co", "4b", 0.5, 0.5, 0.5], ["Sn", "4d", 0.75, 0.75, 0.75]], "relaxed_in": "r²SCAN", "starting_structure": "a calculated one from the Open Quantum Materials Database"}, "ground_state": {"method": "r²SCAN", "program": "dft", "energy_above_hull_meV_per_atom": 194, "magnetic_order": "ferromagnetic"}, "notes_on_the_results": {"notes": ["The DFT code chose how many empty bands to sum for the spectrum, and its ε₁ includes the higher ones' part at each photon energy. The spectrum's run starts from the saved density of an earlier SCF, which was checked to have the ground state's energy and moments. That SCF may have taken several tries, with other starts or solvers. Those count in the run's time, but not in its input, iterations or warnings.", "The mean ε₁ first rises through zero at 1.20 eV, but with an ε₂ of 18 that is too damped to count as a plasmon. The lowest zero that is sharp, or has little loss, is the plasmon at 15.22 eV.", "Up to 8 eV, the mean ε₂ of the transitions between bands has local peaks of 28 at 1.5 eV and 8.6 at 6.0 eV. It is already over 1 at 0.3 eV, the lowest energy that is looked at, so no onset is given. A clear window, in which it stays under 1 just above the plasmon, is looked for only where the plasmon lies under 5 eV.", "The absorption of a small sphere of it in water has no strong, clear peak between 0.5 and 5 eV, but rises to 53 μm² per μm³ by 5 eV. The sphere's plasmon needs ε₁ near −3.5 and a small ε₂.", "ε₁ only grazes zero at the plasmon of 15.22 eV, so a small change in ε₁ would remove that crossing. At energies just above the plasmon it stays under 0.02, and it turns negative again at 15.40 eV. Its widest positive stretch after that is from 19.32 eV to the spectrum's end, at 24.00 eV."]}, "run_times": {"this_property": ["r²SCAN single point with independent-particle optics (4 atoms, 16×16×16 k-mesh, k·p interpolation between the k-points, spin-polarised): 4.7 min on 16 vCPUs (Intel Xeon)."]}}